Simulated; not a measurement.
{"formula": "TlCaPS4", "space_group": "P2_1/m", "property": "spin–orbit splittings at the band edges", "method": {"name": "r²SCAN with spin–orbit coupling", "program": "dft", "known_error": "In our tests on 11 semiconductors with no atom heavier than tellurium, r²SCAN's split-off energies were typically 5% under the measured ones (in Carrier and Wei, arXiv:cond-mat/0403409), while its gaps are usually too narrow, and its spin splittings have had only one test against measurement (Sakano et al., arXiv:1205.3005)."}, "notes": ["The bands, and so the gap, were made self-consistent with spin–orbit coupling, with no atom moved.", "The crystal has an inversion, which with time reversal keeps every level twofold, so no band's spins are split.", "Coordinates of k are in the reciprocal axes of the conventional cell.", "The remaining notes are on the crystal's structure and ground state.", "The gap in r²SCAN+rVV10 is typically 20 to 30% too narrow, by our tests."], "structure": {"cell": {"a": 6.442, "b": 6.535, "c": 8.452, "beta": 107.7}, "sites": [["Tl", "2e", 0.2328, 0.25, 0.4302], ["Ca", "2e", 0.2625, 0.25, 0.9482], ["P", "2e", 0.7072, 0.25, 0.8136], ["S", "2e", 0.8875, 0.25, 0.0588], ["S", "2e", 0.8961, 0.25, 0.66], ["S", "4f", 0.4976, 0.5019, 0.2296]], "relaxed_in": "r²SCAN+rVV10", "starting_structure": "a calculated one from the Alexandria database"}, "values": {"r²SCAN_gap_without_the_coupling_eV": 2.46, "r²SCAN_gap_with_the_coupling_eV": 2.37, "valence_top_at": "near k = (0.21, 0, −0.02)", "conduction_bottom_at": "Γ", "valence_spin_splitting_meV": 0, "valence_spin_splitting_coefficient_α_eV_Å": 0, "conduction_spin_splitting_meV": 0, "conduction_spin_splitting_coefficient_α_eV_Å": 0}, "ground_state": {"method": "r²SCAN+rVV10", "program": "dft", "energy_above_hull_meV_per_atom": 0, "magnetic_order": "none"}, "notes_on_the_results": {"notes": ["Without the coupling, neither edge is a threefold level that lies clear of the other bands, so no split-off energy is given."]}, "run_times": {"this_property": ["r²SCAN single point (14 atoms, 30 k-points): 13 s on 4 vCPUs (Intel Xeon).", "r²SCAN single point (14 atoms, 120 k-points): 12 s on 16 vCPUs (Intel Xeon).", "r²SCAN single point with band energies (14 atoms, 30 k-points, bands at 75 k-points): 13 s on 16 vCPUs (Intel Xeon).", "r²SCAN single point with band energies (14 atoms, 30 k-points, bands at 15 k-points): 12 s on 4 vCPUs (Intel Xeon).", "r²SCAN+SOC single point with band energies (14 atoms, 30 k-points, with a search for the band edges over many further k-points): 17 s on 16 vCPUs (Intel Xeon).", "Together these used 13 vCPU-minutes."]}}